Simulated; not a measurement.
{"formula": "YSi2", "space_group": "I4_1/amd", "property": "Raman spectrum", "method": {"name": "harmonic modes at Γ, from force constants by perturbation theory in r²SCAN", "program": "The DFT code, with our own scripts for the modes and their symmetries", "known_error": "In our tests on 8 metals, half of 23 measured Raman lines were met within 2.1%, but three were 13 to 15% off."}, "notes": ["Only a few kinds of bond are examined in naming a mode's motion, so it may also stretch others.", "The lines' areas aren't calculated.", "The k-points can move a metal's low modes far: in our tests a denser mesh raised one by half in one metal, and made a large imaginary one real in another."], "caution": "Some of these results are doubtful; see the notes after them.", "values": {"lines_allowed_by_symmetry": 6, "strongest_line_cm-1": null, "strongest_line_percent_of_area": null, "strongest_line_efficiency_1e-9_per_cm_per_sr": null, "total_efficiency_1e-9_per_cm_per_sr": null, "lines": [{"frequency_cm-1": 112, "symmetry": "Eg", "kinetic_energy_and_motion": "Y 82%, Si 18%"}, {"frequency_cm-1": 120, "symmetry": "B1g", "kinetic_energy_and_motion": "Y 100%"}, {"frequency_cm-1": 184, "symmetry": "Eg", "kinetic_energy_and_motion": "Si 82%, Y 18%"}, {"frequency_cm-1": 298, "symmetry": "B1g", "kinetic_energy_and_motion": "Si 100%; stretches Si–Si"}, {"frequency_cm-1": 405, "symmetry": "A1g", "kinetic_energy_and_motion": "Si 100%; stretches Si–Si"}, {"frequency_cm-1": 429, "symmetry": "Eg", "kinetic_energy_and_motion": "Si 100%; stretches Si–Si"}], "optical_modes_by_where_symmetry_allows_them": {"Raman": "A1g + 2B1g + 3Eg", "infrared": "A2u + 2Eu", "neither Raman nor infrared": "B2u"}}, "structure": {"origin_choice": 2, "cell": {"a": 4.01, "c": 14.324}, "sites": [["Y", "4a", 0, 0.75, 0.125], ["Si", "8e", 0, 0.25, 0.2922]], "relaxed_in": "r²SCAN", "starting_structure": "a calculated one from the Materials Project"}, "ground_state": {"method": "r²SCAN", "program": "dft", "energy_above_hull_meV_per_atom": 78, "magnetic_order": "none"}, "notes_on_the_results": {"notes": ["In frozen waves, with the same functional and other k-points, the mode nearest to the one at 298 cm⁻¹ lies at 273, so that frequency is doubtful.", "In r²SCAN the crystal has no gap, so any laser would be in resonance.", "A separate calculation of its harmonic spectrum, by frozen waves, found no imaginary mode at its own wavevectors.", "The remaining notes are on the crystal's structure and ground state.", "Learned potentials relaxed some other structures of this formula and put them higher, and DFT didn't calculate them, so one may still be lower."]}, "run_times": {"this_property": ["r²SCAN DFPT Γ-point phonons with their ground state (6 atoms, 800 k-points): 2.9 min on 16 vCPUs (AMD EPYC)."]}}